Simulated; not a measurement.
{"title": "Electromigration barriers: the Ni adatom on NiSi(101)", "crystal": {"formula": "NiSi", "structure": "MnP type", "space group": "Pnma (62)", "r²SCAN conventional cell's edges in Å, and its angles": [5.111, 3.344, 5.57, 90.0, 90.0, 90.0]}, "face": "A bare cut whose top atoms have shifted to the lowest form that was found within its own cell, 0.12 J/m² under the relaxed ideal cut in r²SCAN. The learned potentials PET-MAD and PET-OMat proposed such forms, and DFT relaxed their lowest few. Such a form can have a whole layer shifted, or two atoms exchanged. There was no search for a wider reconstruction or for segregation. It has Si outermost. The face was chosen before that search, among relaxed ideal cuts. Of this plane's 4 cuts this was the lowest in r²SCAN, at the exact composition. Those cuts are all between whole layers. A face with only part of its top layer wasn't among them, and can be lower.", "method": "Plane-wave PAW DFT, in a periodic slab of 80 atoms, 8.1 Å thick, with its lowest layers held, about 15 Å of vacuum and a dipole correction, at the perfect crystal's lattice at 0 K, with no spin–orbit coupling or zero-point energy. The learned potential PET-MAD proposed the starting structures, and gives none of the values. Structures and vibrations are r²SCAN's, without spin, with 0.25 eV of Gaussian smearing and k-points about 0.23 Å⁻¹ apart. Energies are single points on an interpolated mesh that is twice as fine, extrapolated from 0.15 eV of smearing to none, each with a search for lower electronic and magnetic states at 0.31 Å⁻¹. PBEsol and RPBE take those structures, scaled to their own volumes of the crystal. The smooth cutoff's middle is 480 eV in r²SCAN and 360 eV in the others. The vibrations of the saddle of hop 4 were run separately, in 8 minutes on an H100, and aren't among its listed runs.", "lab_check": "This method missed its lab check. The main method differed from 11 measured barriers of a metal's own adatom, on faces of Al, Cu, Ir, Rh and W, by 22% on average (9 too high), and gave no value for 1 more. Our limit for passing is 20%. Vacancies, formation energies and compounds' faces are unchecked.", "our_tests": "In r²SCAN, on pure metals, larger slabs moved 47 defects' easiest barriers on average by 5% of their mean size (0.29 eV at most, and 8 by over 10%), their formation energies by 10% (0.22 eV, and 22), and 39 activation energies by 4% (0.28 eV, and 7). Denser k-points moved barriers and activation energies by under 1% on average, and δD's prefactor by up to twofold. Compounds' faces weren't tested so. A search can miss a lower form or route. ", "about": "As this defect travels it carries 1 Ni atom with it. A migration barrier is the highest saddle of the lowest route found on which the defect advances without end, over the lowest form that has the same atoms, which needn't lie on that route. How much it carries depends on its number too, so the activation energy adds its formation energy, with atoms taken from or given to the bulk. That is an effective energy at 300 °C, with the chemical potentials that the bulk's single defects set at the exact composition. δD is its number per area in equilibrium, with its vibrations' entropy, times its diffusion coefficient and an atom's volume, on a terrace with no steps or thermal expansion. Neither δD nor the activation energy is given where it forms for under 0.15 eV in this slab, since a face with so cheap a defect wouldn't stay in this form. Rates are from classical harmonic transition-state theory, with the forms in equilibrium with each other, and are poor for barriers under about 0.15 eV. All methods use r²SCAN's vibrations of all the free atoms, in which any mode under 0.8 THz counts as that, but for a saddle's unstable one. Diffusion is that of a walk on the listed hops. A hop with no prefactor of its own takes that of r²SCAN's limiting one, and a form with no vibrations of its own takes the entropy of r²SCAN's lowest. The walk's count of parallel paths can be threefold off. The temperatures stand for a working chip, an accelerated test and the hottest step in making its wiring, at zero pressure. The current's force isn't calculated here. Lengths are in Å, volumes in Å³, charges in e and moments in μB. Bader charges are rough, and are left out where the program found their basins unstable.", "search": {"about": "The potential tried the extra atom's hops, alone and in exchange with a neighbour. The defect could have at most two further misplaced atoms or empty sites, within about 5 Å, and no deeper than 1.6 Å. It sought no saddle over 7 eV. r²SCAN screened the likely hops by single points, and refined the lowest routes by climbing-image elastic bands.", "on the potential": {"forms": 10, "elastic bands": 124}, "in r²SCAN": {"single points": 29, "relaxations": 5, "elastic bands": 7}}, "effective formation energy of its lowest form, eV": {"r²SCAN": 0.17, "PBEsol": 0.13, "RPBE": 0.11, "spread": "0.06 eV, or 42% of their mean size"}, "supercell": [[6.6881, -7.5596, 0.0], [6.6881, 7.5596, 0.0], [0.0, 0.0, 23.0]], "top layers of the clean face, in r²SCAN": {"Si": {"mean Bader charge": 0.35}, "Ni": {"mean Bader charge": -0.43}}, "forms, with energies over each method's lowest": [{"form": 1, "energy, eV": {"r²SCAN": 0.0, "PBEsol": 0.0, "RPBE": 0.0}, "in r²SCAN": {"parts": [{"part": "Ni adatom", "height over the top": 0.42, "straight beneath": "Ni, 2.5 down", "neighbours": {"Si": "2 at 2.20, 1 at 2.36", "Ni": "2 at 2.47, 1 at 2.53, 1 at 2.77"}, "Bader charge": -0.25}], "structure": {"elements, in order": "Si16Ni16Si24Ni25", "positions": [[9.1962, -0.3729, 6.7134], [9.1962, -3.4689, 7.3408], [7.5241, -5.3883, 8.06], [7.5241, -0.9247, 8.6874], [12.5402, -0.3729, 6.7134], [5.8521, 4.0907, 7.3408], [4.1801, 2.1713, 8.06], [10.8682, -0.9247, 8.6874], [2.508, -0.3729, 6.7134], [9.1962, 4.0907, 7.3408], [7.5241, 2.1713, 8.06], [0.836, -0.9247, 8.6874], [5.8521, -0.3729, 6.7134], [5.8521, -3.4689, 7.3408], [10.8682, 2.1713, 8.06], [4.1801, -0.9247, 8.6874], [2.508, 1.8808, 6.5], [7.5241, -1.9521, 6.5578], [2.508, 0.6545, 8.843], [7.5241, -3.1784, 8.9008], [5.8521, 1.8808, 6.5], [10.8682, -1.9521, 6.5578], [5.8521, 0.6545, 8.843], [4.1801, 4.3812, 8.9008], [9.1962, 1.8808, 6.5], [7.5241, 5.6075, 6.5578], [9.1962, 0.6545, 8.843], [7.5241, 4.3812, 8.9008], [5.8521, -5.6788, 6.5], [4.1801, -1.9521, 6.5578], [12.5402, 0.6545, 8.843], [4.1801, -3.1784, 8.9008], [9.1961, -3.8388, 10.4566], [2.508, 0.6358, 11.1001], [7.4884, -1.3046, 11.8632], [7.5222, -4.3955, 12.382], [2.5079, 0.2523, 14.2623], [7.292, -3.4352, 14.6947], [5.8712, 3.7223, 10.469], [5.8691, 0.6305, 11.1396], [10.9042, -1.3045, 11.8635], [4.1819, 3.1638, 12.382], [5.7966, 0.4206, 14.3054], [4.4118, 4.1241, 14.6946], [9.1961, 3.7419, 10.4668], [9.1962, 0.5901, 11.1132], [7.5351, 6.3022, 11.8515], [7.5838, 3.1053, 12.3782], [9.1963, -0.1435, 14.264], [7.5403, 4.173, 14.6015], [5.833, -3.8373, 10.469], [12.5233, 0.6306, 11.1395], [4.1689, -1.2574, 11.8514], [4.1203, -4.4543, 12.3783], [12.5957, 0.4208, 14.3053], [4.164, -3.3866, 14.6015], [9.1963, -1.5771, 10.2781], [7.5082, -5.4313, 10.3103], [9.1963, -2.8129, 12.538], [0.8655, 0.9532, 12.665], [2.5079, 2.6312, 13.96], [7.215, -1.2559, 14.0566], [5.8683, 5.9847, 10.2791], [4.1959, 2.1283, 10.3103], [5.9108, 4.7166, 12.5864], [4.1505, 0.953, 12.665], [5.9062, 2.5961, 13.9354], [11.1777, -1.256, 14.057], [2.508, -1.5674, 10.2756], [7.5394, 2.111, 10.3109], [2.508, -2.7923, 12.6534], [7.5766, 0.8853, 12.7034], [9.196, 2.5218, 13.9764], [7.4248, 6.3524, 14.0442], [5.8358, -1.5749, 10.2791], [10.853, 2.1111, 10.311], [5.7932, -2.8429, 12.5864], [10.8159, 0.8854, 12.7035], [5.798, -4.9634, 13.9355], [4.2792, -1.2071, 14.0442], [2.508, 5.1823, 15.0266]]}}}, {"form": 2, "energy, eV": {"r²SCAN": 0.2, "PBEsol": 0.24, "RPBE": 0.18}, "in r²SCAN": {"parts": [{"part": "Ni adatom", "height over the top": 0.46, "straight beneath": "no atom", "neighbours": {"Si": "2 at 2.22, 1 at 2.40", "Ni": "2 at 2.42, 1 at 2.50, 1 at 2.83"}}]}}, {"form": 3, "energy, eV": {"r²SCAN": 0.25, "PBEsol": 0.36, "RPBE": 0.26}, "in r²SCAN": {"parts": [{"part": "Ni adatom", "height over the top": 0.48, "straight beneath": "no atom", "neighbours": {"Si": "1 at 2.19, 1 at 2.25, 1 at 2.41", "Ni": "1 at 2.39, 1 at 2.44, 1 at 2.52, 1 at 2.78"}}], "other atoms far off any site, with that distance": [["Si", 1.29]]}}, {"form": 4, "energy, eV": {"r²SCAN": 1.07, "PBEsol": 1.21, "RPBE": 1.02}, "in r²SCAN": {"parts": [{"part": "Si vacancy", "site's depth under the top": 0.0}, {"part": "Si adatom", "height over the top": 0.12, "straight beneath": "Ni, 4.4 down", "neighbours": {"Ni": "1 at 2.15, 1 at 2.19, 1 at 2.22, 1 at 2.51", "Si": "1 at 2.49"}}, {"part": "Ni adatom", "height over the top": 0.37, "straight beneath": "no atom", "neighbours": {"Si": "1 at 2.22, 2 at 2.30", "Ni": "1 at 2.46, 1 at 2.50, 1 at 2.61"}}], "dumbbell": "Si and Si share Si's site, 2.49 Å apart. Si and Ni share Si's site, 2.22 Å apart. Ni and Si share Si's site, 2.22 Å apart. Ni and Si share Si's site, 2.31 Å apart.", "the parts' distances from each other": [2.66, 4.17, 2.22], "other atoms far off any site, with that distance": [["Si", 1.45]]}}], "hops, with energies likewise": [{"hop": 1, "from form": 2, "to form": 3, "moves": ["Si goes 1.28 Å, from Si's site to off the sites"], "saddle, eV": {"r²SCAN": 0.33, "PBEsol": 0.39, "RPBE": 0.31}}, {"hop": 2, "from form": 2, "to form": 2, "moves": ["Ni goes 2.18 Å, from Ni's site to off the sites", "Ni goes 2.18 Å, from off the sites to Ni's site"], "saddle, eV": {"r²SCAN": 0.63, "PBEsol": 0.69, "RPBE": 0.61}, "r²SCAN Vineyard prefactor from form 1, THz": 3.2}, {"hop": 3, "from form": 2, "to form": 1, "moves": ["Ni goes 2.77 Å, from Ni's site to off the sites", "Ni goes 2.3 Å, from off the sites to Ni's site", "Si swings aside and back"], "saddle, eV": {"r²SCAN": 1.06, "PBEsol": 1.1, "RPBE": 0.99}}, {"hop": 4, "from form": 1, "to form": 4, "moves": ["Si goes 2.55 Å, from Si's site to off the sites", "Ni goes 2.17 Å, from Ni's site to off the sites", "Ni goes 1.74 Å, from off the sites to Ni's site", "Si goes 1.34 Å, from Si's site to off the sites"], "saddle, eV": {"r²SCAN": 1.26, "PBEsol": 1.39, "RPBE": 1.2}, "r²SCAN Vineyard prefactor from form 1, THz": 10.0}, {"hop": 5, "from form": 3, "to form": 4, "moves": ["Si goes 1.74 Å", "Si goes 1.17 Å, from Si's site to off the sites"], "saddle, eV": {"r²SCAN": 1.3, "PBEsol": 1.44, "RPBE": 1.2}, "r²SCAN Vineyard prefactor from form 1, THz": 8.7}], "directions": {"along [010]": {"the hops in one period of r²SCAN's route, each in some orientation and sense": [2], "limiting hop": {"r²SCAN": 2, "PBEsol": 2, "RPBE": 2}, "migration barrier, eV": {"r²SCAN": 0.63, "PBEsol": 0.69, "RPBE": 0.61, "spread": "0.08 eV, or 12% of their mean size"}, "form 1 isn't on this route, whose barrier from its own lowest form is, in eV": {"r²SCAN": 0.43, "PBEsol": 0.45, "RPBE": 0.43}, "activation energy, with its formation, eV": {"r²SCAN": 0.8}, "rates": {"r²SCAN unstable mode, i THz": 0.9, "r²SCAN Vineyard prefactor from form 1, in the fixed cell, THz": 3.2, "log10 of the passages over one such saddle each way, per second, over the number of defects in the lowest form": {"100 °C": {"r²SCAN": 4.0, "PBEsol": 3.2, "RPBE": 4.3, "spread": 1.1}, "300 °C": {"r²SCAN": 7.0, "PBEsol": 6.5, "RPBE": 7.2, "spread": 0.7}, "400 °C": {"r²SCAN": 7.8, "PBEsol": 7.4, "RPBE": 7.9, "spread": 0.5}}}, "log10 of the defect's own diffusion coefficient at 300 °C, in cm²/s": {"r²SCAN": -8.0, "PBEsol": -8.5, "RPBE": -7.8}, "log10 of δD, in cm³/s": {"100 °C": {"r²SCAN": -22.1, "spread": 0.0}, "300 °C": {"r²SCAN": -18.3, "spread": 0.0}, "400 °C": {"r²SCAN": -17.3, "spread": 0.0}}, "limiting saddle, in r²SCAN": {"moving atoms": [{"element": "Ni", "off the straight line": 0.27, "neighbours": {"Si": "1 at 2.26, 1 at 2.32, 1 at 2.35, 1 at 2.52", "Ni": "1 at 2.41, 1 at 2.43, 1 at 2.47"}, "Bader charge": -0.23}, {"element": "Ni", "off the straight line": 0.27, "neighbours": {"Si": "1 at 2.25, 1 at 2.30, 1 at 2.33, 1 at 2.79", "Ni": "1 at 2.44, 2 at 2.47"}, "Bader charge": -0.21}], "structure": {"elements, in order": "Si16Ni16Si24Ni25", "positions": [[9.1962, -0.3729, 6.7134], [9.1962, -3.4689, 7.3408], [7.5241, -5.3883, 8.06], [7.5241, -0.9247, 8.6874], [12.5402, -0.3729, 6.7134], [5.8521, 4.0907, 7.3408], [4.1801, 2.1713, 8.06], [10.8682, -0.9247, 8.6874], [2.508, -0.3729, 6.7134], [9.1962, 4.0907, 7.3408], [7.5241, 2.1713, 8.06], [0.836, -0.9247, 8.6874], [5.8521, -0.3729, 6.7134], [5.8521, -3.4689, 7.3408], [10.8682, 2.1713, 8.06], [4.1801, -0.9247, 8.6874], [2.508, 1.8808, 6.5], [7.5241, -1.9521, 6.5578], [2.508, 0.6545, 8.843], [7.5241, -3.1784, 8.9008], [5.8521, 1.8808, 6.5], [10.8682, -1.9521, 6.5578], [5.8521, 0.6545, 8.843], [4.1801, 4.3812, 8.9008], [9.1962, 1.8808, 6.5], [7.5241, 5.6075, 6.5578], [9.1962, 0.6545, 8.843], [7.5241, 4.3812, 8.9008], [5.8521, -5.6788, 6.5], [4.1801, -1.9521, 6.5578], [12.5402, 0.6545, 8.843], [4.1801, -3.1784, 8.9008], [9.2119, -3.8448, 10.4781], [2.4604, 0.6088, 11.0944], [7.5509, -1.2952, 11.7909], [7.4868, -4.4063, 12.3586], [2.5548, 0.4718, 14.3193], [7.3975, -3.323, 14.6003], [5.8572, 3.747, 10.5752], [5.8436, 0.6146, 11.117], [10.8925, -1.2892, 11.8725], [4.1947, 3.1349, 12.4709], [5.8406, 0.2276, 14.1835], [3.8059, 4.2962, 14.6826], [9.1757, 3.7148, 10.4873], [9.2486, 0.6071, 11.0899], [7.5032, 6.2755, 11.87], [7.5171, 3.1039, 12.4966], [9.1443, 0.5236, 14.334], [7.8373, 4.2427, 14.6904], [5.8534, -3.8121, 10.4449], [12.5392, 0.6104, 11.1103], [4.1496, -1.2932, 11.8072], [4.2244, -4.3863, 12.3585], [12.5325, 0.1318, 14.1897], [4.3824, -3.3056, 14.6197], [9.2382, -1.5962, 10.2627], [7.513, -5.4245, 10.3058], [9.1836, -2.8098, 12.5896], [0.8059, 0.928, 12.6779], [7.6623, -1.1677, 14.0138], [5.8527, 5.981, 10.2759], [4.1952, 2.1427, 10.3327], [5.8668, 4.7268, 12.759], [4.1177, 0.8774, 12.5816], [7.1765, 2.079, 14.5886], [10.6486, -1.1551, 14.065], [2.4716, -1.5953, 10.2677], [7.5083, 2.1394, 10.3334], [2.4991, -2.8127, 12.5977], [7.5796, 0.8555, 12.5551], [9.4607, 2.7062, 14.0254], [7.7101, 6.3721, 14.0718], [5.8452, -1.5728, 10.2625], [10.8794, 2.1399, 10.3077], [5.8663, -2.7581, 12.6248], [10.8953, 0.9369, 12.6697], [5.852, -5.0119, 13.9491], [4.0587, -1.1824, 14.017], [4.709, 2.2369, 14.5221], [2.3293, 2.657, 13.982]]}}}, "across [010]": {"the hops in one period of r²SCAN's route, each in some orientation and sense": [5, 4, 3, 1], "limiting hop": {"r²SCAN": 5, "PBEsol": 5, "RPBE": 5}, "migration barrier, eV": {"r²SCAN": 1.3, "PBEsol": 1.44, "RPBE": 1.2, "spread": "0.23 eV, or 18% of their mean size"}, "activation energy, with its formation, eV": {"r²SCAN": 1.47}, "rates": {"r²SCAN unstable mode, i THz": 3.4, "r²SCAN Vineyard prefactor from form 1, in the fixed cell, THz": 8.7, "log10 of the passages over one such saddle each way, per second, over the number of defects in the lowest form": {"100 °C": {"r²SCAN": -4.7, "PBEsol": -6.5, "RPBE": -3.3, "spread": 3.2}, "300 °C": {"r²SCAN": 1.5, "PBEsol": 0.3, "RPBE": 2.4, "spread": 2.1}, "400 °C": {"r²SCAN": 3.2, "PBEsol": 2.2, "RPBE": 3.9, "spread": 1.7}}}, "log10 of the defect's own diffusion coefficient at 300 °C, in cm²/s": {"r²SCAN": -12.6, "PBEsol": -13.8, "RPBE": -11.9}, "log10 of δD, in cm³/s": {"100 °C": {"r²SCAN": -29.9, "spread": 0.0}, "300 °C": {"r²SCAN": -23.0, "spread": 0.0}, "400 °C": {"r²SCAN": -21.1, "spread": 0.0}}, "limiting saddle, in r²SCAN": {"moving atoms": [{"element": "Si", "off the straight line": 0.21, "neighbours": {"Ni": "1 at 2.16, 1 at 2.29, 1 at 2.56, 1 at 2.76", "Si": "1 at 2.44, 1 at 2.65"}, "Bader charge": 0.34}, {"element": "Si", "off the straight line": 0.1, "neighbours": {"Ni": "1 at 2.19, 1 at 2.21, 1 at 2.24, 1 at 2.27", "Si": "1 at 2.44, 1 at 2.73"}, "Bader charge": 0.4}], "structure": {"elements, in order": "Si16Ni16Si24Ni25", "positions": [[9.1962, -0.3729, 6.7134], [9.1962, -3.4689, 7.3408], [7.5241, -5.3883, 8.06], [7.5241, -0.9247, 8.6874], [12.5402, -0.3729, 6.7134], [5.8521, 4.0907, 7.3408], [4.1801, 2.1713, 8.06], [10.8682, -0.9247, 8.6874], [2.508, -0.3729, 6.7134], [9.1962, 4.0907, 7.3408], [7.5241, 2.1713, 8.06], [0.836, -0.9247, 8.6874], [5.8521, -0.3729, 6.7134], [5.8521, -3.4689, 7.3408], [10.8682, 2.1713, 8.06], [4.1801, -0.9247, 8.6874], [2.508, 1.8808, 6.5], [7.5241, -1.9521, 6.5578], [2.508, 0.6545, 8.843], [7.5241, -3.1784, 8.9008], [5.8521, 1.8808, 6.5], [10.8682, -1.9521, 6.5578], [5.8521, 0.6545, 8.843], [4.1801, 4.3812, 8.9008], [9.1962, 1.8808, 6.5], [7.5241, 5.6075, 6.5578], [9.1962, 0.6545, 8.843], [7.5241, 4.3812, 8.9008], [5.8521, -5.6788, 6.5], [4.1801, -1.9521, 6.5578], [12.5402, 0.6545, 8.843], [4.1801, -3.1784, 8.9008], [9.2077, -3.8556, 10.4664], [2.5503, 0.6366, 11.1047], [7.509, -1.2706, 11.7895], [7.4525, -4.4399, 12.3009], [2.5754, 0.2876, 14.2641], [7.6905, -3.3175, 14.5392], [5.8339, 3.7441, 10.5219], [5.8427, 0.6399, 11.1265], [10.8324, -1.3523, 11.9291], [4.1652, 3.2317, 12.603], [5.8744, 0.2017, 14.1823], [5.6035, 5.9489, 14.9635], [9.2105, 3.732, 10.4752], [9.208, 0.5928, 11.0836], [7.552, 6.2664, 11.8106], [7.578, 3.1413, 12.3644], [9.088, 0.3955, 14.3363], [7.4878, 4.1131, 14.6293], [5.8358, -3.8242, 10.4526], [12.4907, 0.5875, 11.1311], [4.1907, -1.2546, 11.8827], [4.2207, -4.4537, 12.4156], [13.264, 0.5962, 14.612], [4.2415, -3.5107, 14.6878], [9.2101, -1.6003, 10.2575], [7.5092, -5.4495, 10.2831], [9.0708, -2.8753, 12.5646], [0.8378, 0.8926, 12.5708], [2.3332, 2.4931, 13.8701], [7.6029, -1.2151, 13.9923], [5.8307, 5.9686, 10.2976], [4.1997, 2.1606, 10.3446], [5.896, 4.7656, 12.7092], [4.1845, 0.9734, 12.7171], [5.9925, 2.4818, 13.8654], [11.1411, 0.8929, 15.0476], [2.5467, -1.58, 10.283], [7.5161, 2.1441, 10.309], [2.5403, -2.829, 12.6456], [7.5738, 0.9162, 12.6201], [9.2109, 2.6066, 14.0028], [7.6706, 6.2822, 14.0381], [5.8217, -1.5714, 10.2777], [10.8714, 2.1335, 10.3094], [5.8519, -2.8156, 12.6559], [10.7953, 0.8866, 12.6309], [6.0291, -4.8936, 14.0551], [4.1575, -1.2849, 14.0848], [3.6288, 6.1284, 14.0958]]}}}}, "for reference, copper's adatom on (111), calculated alike": {"migration barrier, eV": {"r²SCAN": 0.05, "PBEsol": 0.05, "RPBE": 0.05}, "activation energy, with its formation, eV": {"r²SCAN": 0.94, "PBEsol": 0.99, "RPBE": 0.75}}, "doubts": ["Some of these results are doubtful; see the notes after them."], "notes_on_the_results": {"doubts": ["Its lowest form, or one on its route, disturbs atoms half a cell apart, and so feels its own image. A larger cell could change its energies by more than in our tests. ", "A repeat in a wider cell, of 120 sites, gave no result, since even without the defect it has an unstable mode, which may be an error of the k-points or the functional.", "In r²SCAN the Ni vacancy on (101) forms for under 0.15 eV, so in equilibrium this face wouldn't stay in this form.", "In r²SCAN the Si adatom on (101) forms for under 0.15 eV, so in equilibrium this face wouldn't stay in this form."]}, "run_times": ["r²SCAN relaxation of the crystal, and its stresses in each functional, in the DFT code (8 atoms): 118 s on 16 vCPUs (AMD EPYC).", "r²SCAN relaxation of the clean face in the DFT code (20 atoms): 9 s on 16 vCPUs (AMD EPYC).", "r²SCAN relaxation, 3 runs (80 to 81 atoms): 35 to 94 s each on 16 vCPUs (AMD EPYC, Intel Xeon).", "r²SCAN single point, with a search for lower electronic states, in the DFT code, 11 runs (80 to 120 atoms): 21 to 30 s each on one H100.", "PBEsol single point, with a search for lower electronic states, in the DFT code, 11 runs (80 to 120 atoms): 13 to 25 s each on one H100.", "RPBE single point, with a search for lower electronic states, in the DFT code, 11 runs (80 to 120 atoms): 14 to 24 s each on one H100.", "r²SCAN vibrations in the DFT code, 2 runs (80 to 120 atoms): 65 to 94 s each on one H100.", "search for forms and paths on a learned potential (81 atoms): 986 s on 16 vCPUs (AMD EPYC).", "r²SCAN single points on proposed structures in the DFT code, 5 runs (81 atoms): 14 to 18 s each on one H100.", "r²SCAN relaxation, 4 runs (81 to 120 atoms): 10 to 12 s each on one H100.", "r²SCAN climbing-image elastic band in the DFT code, 6 runs (81 atoms): 26 to 59 s each on one H100.", "r²SCAN climbing-image elastic band in the DFT code (81 atoms): 285 s on 16 vCPUs (AMD EPYC).", "r²SCAN vibrations, for some of the atoms, in the DFT code, 9 runs (81 atoms): 111 to 134 s each on one H100.", "r²SCAN vibrations, for some of the atoms, in the DFT code (81 atoms): 2,714 s on 16 vCPUs (AMD EPYC)."]}